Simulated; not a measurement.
{"formula": "Mg2Al3MoS8", "space_group": "R-3m", "property": "Bader charges", "method": {"name": "r²SCAN, with Bader's analysis of the density", "program": "our DFT code", "known_error": "In our tests on over 100 crystals, our DFT code's and VASP's mean charges of an element differed by 0.01 e in the median, and by about 0.3 e at most, in perchlorates, where our DFT code's match a calculation with all the electrons."}, "notes": ["Sites are numbered by element in the order of the structure's list, and are given only where an element's atoms differ by 0.05 e or more.", "A Bader charge is not an oxidation state: in a salt it's usually smaller, and in an alloy it also counts how the atoms share the space.", "Our own script averages the atoms' charges, and gives any maximum of the density on a bond between two like atoms of a non-metal or metalloid to those atoms.", "The remaining notes are on the crystal's structure and ground state.", "r²SCAN can choose the wrong magnetic order, or give one to a crystal that really has none."], "caution": "The crystal's structure or ground state is in some doubt; see the notes after the results.", "values": {"mean_charges_e": {"Mg": 1.68, "Al": 2.36, "Mo": 1.46, "S": -1.49}, "charges_of_unlike_sites_e": {"S1": -1.6, "S2": -1.45}, "mean_basin_volumes_Å3": {"Mg": 6.4, "Al": 4.8, "Mo": 14.5, "S": 28.5}}, "structure": {"cell": {"a": 7.205, "c": 18.006}, "sites": [["Mg", "6c", 0, 0, 0.3735], ["Al", "9d", 0.5, 0, 0.5], ["Mo", "3a", 0, 0, 0], ["S", "6c", 0, 0, 0.2381], ["S", "18h", 0.1527, 0.8473, 0.0901]], "relaxed_in": "r²SCAN", "starting_structure": "a calculated one from the Alexandria database"}, "ground_state": {"method": "r²SCAN", "program": "our DFT code", "energy_above_hull_meV_per_atom": 61, "magnetic_order": "antiferromagnetic"}, "notes_on_the_results": {"notes": ["The remaining notes are on the crystal's structure and ground state.", "Without a U, the gap in r²SCAN of a compound with moments on an open d shell can be several times too narrow."]}, "run_times": {"this_property": ["Our DFT code, r²SCAN single point with Bader charges (28 atoms, 75 k-points, spin-polarised): 25 s on 16 vCPUs (AMD EPYC)."]}}